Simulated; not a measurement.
{"formula": "YRuAl3", "space_group": "Pm-3m", "property": "orbital make-up of the electronic states", "method": {"name": "r²SCAN, with Löwdin's projections of the states", "program": "our DFT code", "known_error": "In our tests on 61 crystals, our DFT code and VASP agreed within 0.05 eV on a centre and 1 point on a share nine times in ten, but another choice of orbitals often changes a share by 10 to 60% of itself, and typically moves a centre by 0.1 eV, or by 0.3 for an early metal's d and 0.7 for a metal's p."}, "notes": ["Our DFT code projects the states on free atoms' orbitals, made orthogonal by Löwdin's method, and our own script averages over energy, so counts and shares are approximate.", "A shell's centre is the mean energy of the middle 80% of its filled states, over all its element's atoms, and its marks are the means around their 10% and 90% points. Its count includes its share of the bonds, so a formally empty shell has one too.", "Energies are from the Fermi level, and states are counted down to −12 eV, or −17 for Y 4d and Al 3p. A shell may have gaps between its marks, so its centre is a mean and needn't be a level. Weight in a distant band can pull a mark far out, and the centre too.", "Densities of states are of both spins, and are converged to about 5%, except beside narrow peaks and in dips. Those at the Fermi level are averaged over about 0.1 eV, so beside a steep edge they take in its tail.", "The rest of the states lies in shells that aren't named, such as most elements' outer s, or in no orbital, as between the atoms. Most metals' empty p shells aren't projected on, so their neighbours' counts and shares take in part of that weight.", "The d shell of Y is wide enough to take in part of the neighbours' states, so its weight in the filled states and at the Fermi level can be too high."], "structure": {"cell": {"a": 6.411}, "sites": [["Y", "3c", 0, 0.5, 0.5], ["Ru", "3d", 0.5, 0, 0], ["Al", "1b", 0.5, 0.5, 0.5], ["Al", "8g", 0.2089, 0.2089, 0.2089]], "relaxed_in": "r²SCAN", "starting_structure": "a calculated one from the Alexandria database"}, "values": {"filled_shells": {"Y 4d": {"electrons_per_atom": 2.4, "centre_eV": -2.46, "lower_mark_eV": -5.7, "upper_mark_eV": -0.5}, "Ru 4d": {"electrons_per_atom": 7.5, "centre_eV": -2.29, "lower_mark_eV": -4.3, "upper_mark_eV": -0.9}, "Al 3p": {"electrons_per_atom": 2.1, "centre_eV": -3.07, "lower_mark_eV": -6.6, "upper_mark_eV": -0.8}}, "states_at_the_fermi_level_per_eV_per_atom": 0.35, "mean_states_per_eV_per_atom_in_ranges_from_the_fermi_level": {"−1.5 to 0 eV": 0.59, "−0.3 to 0 eV": 0.4, "0 to 0.3 eV": 0.36, "0 to 1.5 eV": 0.34}, "shares_at_the_fermi_level_percent": {"Ru 4d": 37, "Al 3p": 32, "Y 4d": 22, "the rest": 8}, "states_at_the_fermi_level_per_eV_per_atom_of_its_element": {"Y 4d": 0.38, "Ru 4d": 0.65, "Al 3p": 0.19}}, "ground_state": {"method": "r²SCAN", "program": "our DFT code", "energy_above_hull_meV_per_atom": 67, "magnetic_order": "none"}, "notes_on_the_results": {"notes": ["Within 1.5 eV of the Fermi level the density of states, per eV and atom and averaged over about 0.1 eV, is highest (1.12) at −1.25 eV. Within 1.5 eV of the Fermi level it is lowest (0.12) at +0.80 eV."]}, "run_times": {"this_property": ["Our DFT code, r²SCAN single point with density of states (15 atoms, 6×6×6 k-mesh, 10×10×10 k-mesh for the density of states): 10 s on 16 vCPUs (AMD EPYC)."]}}